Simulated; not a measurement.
{"material": "amorphous Hf₅₂Si₃₂Sr₁₆ oxide", "family": "amorphous high-κ oxides", "design": {"base": "Hf", "second": "Si", "second_percent": 32, "third": "Sr", "third_percent": 16, "fourth": null, "fourth_percent": 0, "nitrogen": 0}, "nominal_atomic_percent": {"Hf": 18.31, "O": 64.79, "Si": 11.27, "Sr": 5.63}, "method": "One cell of this glass, which learned potentials quenched from the melt and DFT then relaxed. One cell's values scatter about the glass's. Springs kept the hot anions from pairing. So fast a quench leaves more disorder than a real glass has, and the composition may really crystallise or unmix. VASP then calculated the cells in r²SCAN+rVV10 at one k-point, without spin. A cell counts as relaxed if no force is over 0.15 eV/Å. A learned potential proposes how the ions follow a strain or a field, and directions in which it slides are pinned. That can leave one cell's modulus a fifth too high. The moduli are Voigt's averages, an upper bound. Neighbours are counted within 1.32 times the cation's usual distance to its three nearest anions, and their means are over the cations. The mean bond length averages each kind of bond's median. The formation energy is from the elements' crystals and molecules, whose runs had their own cutoff and k-meshes, with no correction. The electrons' responses are plain r²SCAN's. The spectrum is of independent electrons on a finer mesh, with the empty bands raised by HSE06's shift. Tauc's line is fitted where α is 30,000 to 200,000 per cm, and no gap is given where it ends well below the cells' lowest transitions. The index is at 633 nm, from ε∞ in a finite field, with that spectrum's dispersion.", "check_against_measurements": {"summary": "Against measurements on dense films and bulk glasses of oxides and oxynitrides, this method's mean error, and its root-mean-square error in a change, were: density 1% low and 5% (45 cases); Young's modulus 18% low and 21% (29 cases); index 1% high and 3% (34 cases); dielectric constant κ 3% low and 37% (76 cases); Tauc gap 13% low and 23% (31 cases, and 1 with no value). Over amorphous materials of all sorts, they were 1% high and 2% for 50 bond lengths, and 1% high and 13% for 53 coordination numbers. No formation energy or thermal conductivity was compared.", "properties": {"density": {"bar": "met", "least_change_taken_as_resolved": "12%"}, "Young's modulus": {"bar": "missed, with an error in a change of 21% (23% among films), against a bar of 11% and 64% for predicting no change", "least_change_taken_as_resolved": "26%"}, "refractive index": {"bar": "missed, with an error in a change of 4.1% among films, against a bar of 3.5% and 19% for predicting no change", "least_change_taken_as_resolved": "7%"}, "dielectric constant κ": {"bar": "missed, with an error in a change of 37% (45% among films), against a bar of 15% and 90% for predicting no change", "least_change_taken_as_resolved": "57%"}, "Tauc gap": {"bar": "missed, with an error in a change of 23%, against a bar of 9% and 39% for predicting no change", "least_change_taken_as_resolved": "26%"}, "mean bond length": {"bar": "missed, with an error in a change of 2.7% among films, against a bar of 2% and 22% for predicting no change", "least_change_taken_as_resolved": "4%"}, "mean coordination number": {"bar": "missed, with an error in a change of 13% (15% among films), against a bar of 10% and 69% for predicting no change", "least_change_taken_as_resolved": "17%"}}}, "atoms_in_the_cell": {"Hf": 18, "O": 64, "Si": 11, "Sr": 6}, "density_g_per_cm3": 6.108, "youngs_modulus_gpa": 83.964, "mean_coordination": 5.371, "mean_bond_length_angstrom": 2.081, "formation_energy_ev_per_atom": -3.44, "bulk_modulus_gpa": 63.717, "shear_modulus_gpa": 32.789, "failures": [], "structure_from_the_learned_potential": {"cubic_cell_side_angstrom": 11.178, "positions_angstrom": {"Hf": [[9.892, 3.322, 4.056], [7.852, 4.875, 6.784], [9.404, 10.84, 4.623], [8.111, 4.634, 1.4], [0.809, 0.085, 8.816], [4.1, 2.162, 4.486], [0.428, 8.189, 10.503], [4.071, 8.053, 5.889], [1.288, 0.562, 4.992], [6.988, 1.526, 10.515], [9.16, 10.622, 1.068], [1.642, 3.755, 2.886], [5.11, 5.489, 4.051], [11.124, 2.74, 0.171], [3.205, 2.138, 10.8], [3.462, 1.345, 7.448], [8.377, 7.794, 11.084], [2.91, 8.782, 8.731]], "O": [[7.647, 9.151, 1.094], [8.939, 6.655, 1.565], [6.837, 3.234, 0.472], [7.391, 0.665, 1.195], [3.754, 2.993, 6.209], [3.263, 9.214, 1.753], [6.556, 3.275, 7.159], [8.57, 9.366, 5.815], [3.223, 2.762, 8.864], [1.805, 3.016, 0.94], [7.045, 7.912, 9.583], [10.47, 1.418, 4.57], [10.207, 0.889, 8.227], [1.549, 9.921, 10.835], [8.222, 2.702, 2.735], [2.045, 7.284, 9.796], [5.138, 1.517, 10.253], [3.331, 0.417, 0.634], [4.632, 8.473, 7.768], [7.557, 0.227, 3.678], [4.944, 7.015, 2.897], [8.155, 7.677, 3.849], [3.969, 9.343, 4.293], [10.135, 6.659, 10.161], [4.837, 6.173, 9.945], [0.486, 4.049, 4.561], [5.623, 2.05, 2.498], [7.307, 5.916, 11.004], [4.044, 6.128, 5.67], [6.259, 8.261, 5.574], [0.478, 9.239, 8.632], [2.81, 10.837, 8.5], [9.872, 10.228, 2.83], [9.444, 4.92, 8.291], [10.852, 3.396, 2.145], [8.639, 6.839, 6.328], [8.197, 2.403, 9.147], [7.952, 0.957, 6.852], [6.038, 1.813, 5.037], [6.697, 5.654, 8.279], [3.301, 0.539, 5.507], [4.212, 3.633, 0.68], [0.703, 7.744, 1.267], [2.31, 8.251, 6.786], [8.886, 5.088, 3.355], [1.739, 10.587, 3.438], [9.831, 9.244, 10.905], [3.805, 3.975, 3.513], [1.33, 1.21, 7.079], [6.186, 4.679, 2.29], [1.191, 1.507, 10.157], [10.733, 6.99, 3.591], [1.759, 5.73, 2.419], [7.877, 11.14, 9.372], [5.451, 0.816, 7.413], [2.131, 2.008, 3.767], [9.974, 1.111, 0.352], [9.193, 3.653, 5.887], [1.878, 7.983, 3.685], [9.43, 4.216, 11.089], [6.691, 5.282, 5.195], [0.251, 4.141, 9.747], [3.999, 9.204, 10.503], [11.13, 10.285, 5.513]], "Si": [[5.536, 3.412, 1.499], [6.488, 1.782, 6.582], [7.203, 1.435, 2.675], [0.949, 7.086, 2.705], [2.695, 9.347, 3.295], [10.061, 5.04, 9.76], [8.634, 1.054, 8.379], [7.84, 7.933, 5.467], [3.054, 10.063, 0.321], [9.212, 6.661, 3.163], [6.382, 6.381, 9.67]], "Sr": [[0.019, 3.345, 7.301], [3.61, 6.705, 0.698], [6.055, 9.113, 2.966], [11.092, 8.117, 6.426], [6.624, 9.704, 7.851], [4.427, 4.724, 7.834]]}}, "structure_relaxed_by_dft": {"cubic_cell_side_angstrom": 11.13, "positions_angstrom": {"Hf": [[9.84, 3.305, 4.053], [7.833, 4.842, 6.77], [9.346, 10.789, 4.638], [8.078, 4.613, 1.407], [0.822, 0.067, 8.792], [4.072, 2.128, 4.43], [0.423, 8.159, 10.467], [4.032, 8.007, 5.843], [1.268, 0.547, 4.974], [6.952, 1.527, 10.446], [9.109, 10.576, 1.101], [1.627, 3.746, 2.887], [5.079, 5.452, 4.035], [11.073, 2.732, 0.186], [3.177, 2.154, 10.734], [3.459, 1.331, 7.397], [8.347, 7.769, 11.039], [2.919, 8.728, 8.7]], "O": [[7.6, 9.121, 1.094], [8.91, 6.629, 1.562], [6.807, 3.228, 0.45], [7.341, 0.67, 1.176], [3.761, 2.973, 6.154], [3.264, 9.172, 1.737], [6.526, 3.25, 7.124], [8.497, 9.324, 5.826], [3.178, 2.766, 8.792], [1.802, 3.007, 0.953], [7.025, 7.878, 9.532], [10.421, 1.396, 4.551], [10.188, 0.88, 8.184], [1.577, 9.886, 10.756], [8.169, 2.699, 2.729], [2.034, 7.237, 9.766], [5.101, 1.526, 10.159], [3.336, 0.441, 0.638], [4.616, 8.385, 7.724], [7.52, 0.208, 3.648], [4.908, 6.991, 2.902], [8.104, 7.655, 3.834], [3.97, 9.34, 4.274], [10.098, 6.637, 10.141], [4.796, 6.166, 9.886], [0.477, 4.042, 4.57], [5.568, 2.042, 2.461], [7.255, 5.902, 10.987], [3.985, 6.078, 5.637], [6.203, 8.197, 5.55], [0.448, 9.191, 8.611], [2.817, 10.782, 8.455], [9.827, 10.15, 2.854], [9.436, 4.924, 8.246], [10.788, 3.388, 2.15], [8.61, 6.795, 6.3], [8.184, 2.411, 9.087], [7.95, 0.953, 6.781], [6.03, 1.821, 4.969], [6.693, 5.603, 8.27], [3.3, 0.517, 5.466], [4.193, 3.669, 0.626], [0.702, 7.764, 1.288], [2.28, 8.226, 6.763], [8.851, 5.07, 3.367], [1.714, 10.542, 3.403], [9.796, 9.221, 10.887], [3.772, 3.949, 3.464], [1.34, 1.188, 7.038], [6.156, 4.658, 2.289], [1.182, 1.506, 10.12], [10.689, 6.986, 3.603], [1.732, 5.712, 2.405], [7.852, 11.094, 9.316], [5.446, 0.789, 7.342], [2.095, 1.997, 3.762], [9.916, 1.111, 0.368], [9.154, 3.597, 5.89], [1.909, 7.944, 3.698], [9.39, 4.203, 11.045], [6.654, 5.26, 5.192], [0.274, 4.13, 9.719], [4.03, 9.184, 10.447], [11.07, 10.221, 5.507]], "Si": [[5.499, 3.413, 1.468], [6.477, 1.768, 6.52], [7.148, 1.432, 2.662], [0.95, 7.08, 2.713], [2.697, 9.318, 3.277], [10.033, 5.024, 9.727], [8.614, 1.054, 8.323], [7.786, 7.886, 5.453], [3.076, 10.034, 0.316], [9.172, 6.641, 3.161], [6.35, 6.355, 9.64]], "Sr": [[0.049, 3.308, 7.279], [3.58, 6.628, 0.699], [6.034, 9.092, 2.952], [11.019, 8.065, 6.429], [6.586, 9.654, 7.817], [4.432, 4.699, 7.774]]}}, "run_times": ["melt and quench on the learned potential PET-MAD-S 1.6 (with VASP's single points, to correct its pressure), 6 runs (97 to 99 atoms): 8,129 to 9,048 s each on 4 vCPUs (AMD EPYC).", "r²SCAN+rVV10 relaxation in VASP, 6 runs (97 to 99 atoms): 225 to 563 s each on 16 vCPUs (AMD EPYC, Intel Xeon).", "r²SCAN response to a field in VASP, 4 runs (97 to 99 atoms): 673 to 2,164 s each on 16 vCPUs (AMD EPYC, Intel Xeon).", "r²SCAN+rVV10 force constants in VASP, 4 runs (97 to 99 atoms): 729 to 1,320 s each on 16 vCPUs (AMD EPYC).", "r²SCAN+rVV10 elastic constants in VASP, 6 runs (97 to 99 atoms): 710 to 2,365 s each on 16 vCPUs (AMD EPYC, Intel Xeon).", "HSE06 levels in VASP, 4 runs (97 to 99 atoms): 121 to 251 s each on 16 vCPUs (AMD EPYC, Intel Xeon).", "r²SCAN optical spectrum in VASP, 4 runs (97 to 99 atoms): 687 to 1,044 s each on 16 vCPUs (AMD EPYC)."]}